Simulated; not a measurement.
{"formula": "HgIn2Se4", "space_group": "I-4", "property": "Seebeck coefficient against doping and temperature", "of": {"carriers": "electrons"}, "method": {"name": "Boltzmann equation at a constant relaxation time, on HSE06's bands with spin–orbit coupling, as our own script fitted them to its levels and r²SCAN's", "program": "The DFT code and BoltzTraP2 26.3.1", "known_error": "In our tests on 16 doped crystals with gaps under 1 eV in r²SCAN, it missed 66 measured coefficients by 20 μV/K in the median, and nine in ten by under 70."}, "notes": ["BoltzTraP2 interpolated the bands from 139 k-points that symmetry leaves distinct, and misses further points near the edges by about 1 meV.", "Each mass is that of one parabolic band with as many electrons and the same conductivity or Seebeck coefficient.", "The values without an axis are for grains of all orientations side by side.", "While one sign of carrier conducts, the coefficient depends on how the relaxation time changes with energy, and not on its length. The second set of values has scattering in proportion to the density of states, which in doped crystals missed measurements by more, nearly always falling short, and sometimes had the wrong sign.", "The highest power factor is sought among the dopings of 10¹⁷ to 10²¹ per cm³ that give the coefficient the carriers' own sign, and leave the Fermi level within 0.5 eV of the gap.", "Doping only moves the Fermi level in the static crystal's bands, which is crude at 10²¹ per cm³. Phonon drag and polarons are left out, and whether the crystal can be so doped or so heated isn't calculated.", "The remaining notes are on the crystal's structure and ground state.", "Without spin–orbit coupling, a narrow gap in r²SCAN+rVV10 of a compound of Sb, Te, Hg or Tl can be too wide as well as too narrow.", "With spin–orbit coupling a gap in r²SCAN+rVV10 is usually too narrow, so it needn't be nearer the real one than the gap without."], "caution": "Some of these results are doubtful; see the notes after them.", "structure": {"cell": {"a": 5.877, "c": 11.575}, "sites": [["Hg", "2a", 0, 0, 0], ["In", "2b", 0, 0, 0.5], ["In", "2c", 0, 0.5, 0.25], ["Se", "8g", 0.2217, 0.2674, 0.639]], "relaxed_in": "r²SCAN+rVV10", "starting_structure": "a measured one from the Crystallography Open Database"}, "values": {"net_doping_per_cm3": [1e+18, 1e+19, 1e+20, 1e+21], "seebeck_coefficient_microvolt_per_K": {"300 K": [-238, -85, -23, null], "600 K": [-329, -151, -47, null], "900 K": [-386, -199, -70, null]}, "seebeck_coefficient_with_scattering_by_density_of_states_microvolt_per_K": {"300 K": [-188, -50, -5, null], "600 K": [-272, -100, -11, null], "900 K": [-324, -140, -21, null]}, "seebeck_coefficient_by_axis_microvolt_per_K": {"a": {"300 K": [-238, -85, -23, null], "600 K": [-329, -150, -47, null], "900 K": [-385, -199, -70, null]}, "c": {"300 K": [-239, -86, -24, null], "600 K": [-330, -151, -48, null], "900 K": [-387, -200, -72, null]}}, "conductivity_over_relaxation_time_1e18_per_ohm_m_s": {"300 K": [0.2, 1.8, 13, null], "600 K": [0.18, 1.7, 12, null], "900 K": [0.17, 1.6, 12, null]}, "conductivity_over_relaxation_time_by_axis_1e18_per_ohm_m_s": {"a": {"300 K": [0.22, 2.0, 14, null], "600 K": [0.2, 1.9, 13, null], "900 K": [0.18, 1.8, 13, null]}, "c": {"300 K": [0.16, 1.5, 10, null], "600 K": [0.15, 1.4, 10, null], "900 K": [0.14, 1.3, 10, null]}}, "undoped_seebeck_coefficient_microvolt_per_K": {"900 K": -539}, "undoped_seebeck_coefficient_with_scattering_by_density_of_states_microvolt_per_K": {"900 K": -754}, "undoped_seebeck_coefficient_by_axis_microvolt_per_K": {"a": {"900 K": -550}, "c": {"900 K": -509}}, "undoped_conductivity_over_relaxation_time_1e18_per_ohm_m_s": {"900 K": 0.0011}, "undoped_conductivity_over_relaxation_time_by_axis_1e18_per_ohm_m_s": {"a": {"900 K": 0.0012}, "c": {"900 K": 0.00091}}, "undoped_carriers_of_each_sign_per_cm3": {"900 K": 5400000000000000.0}, "fermi_level_above_the_conduction_band_bottom_eV": {"300 K": [0.0, 0.11, 0.45, null], "600 K": [-0.06, 0.09, 0.44, null], "900 K": [-0.15, 0.05, 0.42, null]}, "conductivity_mass_in_electron_masses": {"300 K": [0.14, 0.15, 0.23, null], "600 K": [0.15, 0.16, 0.23, null], "900 K": [0.17, 0.17, 0.23, null]}, "seebeck_mass_in_electron_masses": {"300 K": [0.13, 0.14, 0.17, null], "600 K": [0.14, 0.14, 0.17, null], "900 K": [0.14, 0.15, 0.17, null]}, "highest_power_factor_over_relaxation_time_1e10_W_per_m_K2_s": {"300 K": 1.4, "600 K": 3.9, "900 K": 7.1}, "doping_at_that_power_factor_per_cm3": {"300 K": 4e+18, "600 K": 1e+19, "900 K": 3e+19}, "seebeck_coefficient_at_that_power_factor_microvolt_per_K": {"300 K": -132, "600 K": -136, "900 K": -137}, "gap_of_these_bands_eV": 1.33}, "ground_state": {"method": "r²SCAN+rVV10", "program": "dft", "energy_above_hull_meV_per_atom": 0, "magnetic_order": "none"}, "notes_on_the_results": {"notes": ["The bands are r²SCAN's, corrected by a fit to HSE06's own levels at 43 k-points. Near the edges the fit misses a point that is left out of it by about 2 meV, on average.", "The bands have a gap of 1.33 eV, against a gap of 0.92 eV in r²SCAN with spin–orbit coupling.", "Within 0.3 eV of their bottom, the conduction bands have minima at Γ (one valley).", "The undoped values hang on the gap, and the coefficient above all on the assumption that electrons and holes have the same relaxation time. At 900 K they hold only for a perfect crystal, since a real one's defects can outnumber so few carriers. At 300 and 600 K the gap is too wide for the sums to give them.", "A null Seebeck coefficient at one doping is where the Fermi level would lie over 0.5 eV beyond the gap, which wasn't calculated."]}, "run_times": {"this_property": ["r²SCAN single point, 2 runs (7 atoms): 7 s (4×4×4 k-mesh) and 12 s (200 k-points) on 4 vCPUs (Intel Xeon).", "r²SCAN single point with band energies, 2 runs (7 atoms, 4×4×4 k-mesh): 7 s (bands at 3 k-points) and 15 s (bands at 62 k-points) on 4 vCPUs (Intel Xeon).", "r²SCAN+SOC single point with band energies, 5 runs (7 atoms, 4×4×4 k-mesh): from 7 s (bands at 21 k-points) to 23 s (bands at 73 k-points) on 16 vCPUs (AMD EPYC), summing to 71 s.", "r²SCAN+SOC single point with band energies (7 atoms, 4×4×4 k-mesh, bands at 5 k-points): 24 s on 4 vCPUs (AMD EPYC).", "Gaussian-process model of a hybrid's correction to the bands, 3 runs: 2 s each on 4 vCPUs (AMD EPYC), summing to 6 s.", "HSE06+SOC single point with band energies, 2 runs (7 atoms, 16 k-points, light settings): 1.7 min (bands at 17 k-points) and 2.2 min (bands at 21 k-points) on 16 vCPUs (AMD EPYC).", "BoltzTraP2, band interpolation and Boltzmann transport (7 atoms, 10 bands, 139 irreducible k-points): 13 s on 4 vCPUs (AMD EPYC).", "BoltzTraP2, band interpolation and search for valleys (7 atoms, 10 bands, 139 irreducible k-points): 11 s on 4 vCPUs (AMD EPYC).", "Together these used 88 vCPU-minutes."]}}